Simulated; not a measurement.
{"formula": "Y3Ag2Sn", "space_group": "Cmmm", "property": "relaxed structure and formation energy", "method": {"name": "r²SCAN", "program": "dft", "known_error": "On alloys and other crystals with few anions or none in our tests, it missed measured formation enthalpies by 0.05 eV per atom and volumes by 1.5% on average. Its competing phases and elements may have used any of our builds. Put on one zero, their energies agreed within 0.13 meV per atom in nine of ten, but about one magnetic run in fifty ended in another state."}, "notes": ["A learned potential took the relaxation's first steps, and DFT finished it. No distortion of lower symmetry was looked for, except any that an order of spins or orbitals brings, so the crystal may be unstable against one.", "The values with spin–orbit coupling rest on a further run, with no atom moved. All the others leave it out.", "The hull is built from a list of measured and predicted phases of these elements, in the same method. Most of those were relaxed by a learned potential and then loosely by DFT, which in a few left the potential's cell as it was.", "In our tests the cohesive energies of 22 transition metals missed by 0.4 eV per atom on average, and a compound carries its elements' errors in proportion.", "The states at the Fermi level are averaged over about 0.1 eV.", "A label such as Y1 counts that element's sites, in the structure's order.", "The formation energy is relative to hcp Y (ferromagnetic in r²SCAN, unlike the real metal; the moments lower that metal by about 40 meV per Y atom), fcc Ag and grey Sn.", "Our list of phases has no other structure of this formula, so none was compared.", "r²SCAN puts grey tin, the reference for Sn, about 0.1 eV per atom too far below white tin, the metal (against the real difference in Mehl et al., arXiv:2010.07168). So a metal's formation energy can be about 0.1 eV too high for each Sn atom, as our fit to measured intermetallics also finds, with a wide scatter. That changes its energy above the hull only where elemental Sn is a competing phase."], "values": {"formation_energy_eV_per_atom": -0.471, "energy_above_hull_meV_per_atom": 91, "cohesive_energy_eV_per_atom": 4.03, "band_gap_eV": 0.0, "states_at_fermi_level_per_eV_per_atom": 0.79, "unenhanced_sommerfeld_coefficient_mJ_per_K2_per_mol_of_atoms": 1.85, "density_g_per_cm3": 6.68, "volume_Å3_per_atom": 24.9, "magnetic_order": "none", "formation_energy_with_spin_orbit_eV_per_atom": -0.473, "band_gap_with_spin_orbit_eV": 0.0, "states_at_fermi_level_with_spin_orbit_per_eV_per_atom": 0.78, "dimensions_of_bonding": 3, "is_polar": false, "nearest_neighbours_Å": {"Y–Ag": 3.09, "Y–Sn": 3.17}, "neighbours": {"Y1": "4 Sn at 3.17 Å, 4 Ag at 3.27 Å and 6 Y (4 at 3.68 and 2 at 3.76 Å)", "Y2": "6 Ag (2 at 3.09 and 4 at 3.17 Å), 2 Sn at 3.24 Å and 6 Y (2 at 3.57, 2 at 3.68 and 2 at 3.76 Å)", "Ag": "8 Y (2 at 3.09, 4 at 3.17 and 2 at 3.27 Å), 2 Ag at 3.52 Å and 2 Sn at 3.70 Å", "Sn": "8 Y (4 at 3.17 and 4 at 3.24 Å) and 4 Ag at 3.70 Å"}, "shortest_distances_of_other_pairs_Å": {"Sn–Sn": 3.76}, "lowest_mixture_of_other_formulas": [{"formula": "Y5Sn3", "space_group": "P6_3/mcm", "share_of_atoms": 0.444, "formation_energy_eV_per_atom": -0.866, "structure_is_from": "the Materials Project"}, {"formula": "YAg2", "space_group": "I4/mmm", "share_of_atoms": 0.333, "formation_energy_eV_per_atom": -0.315, "structure_is_from": "the Materials Project"}, {"formula": "YAg", "space_group": "Pm-3m", "share_of_atoms": 0.222, "formation_energy_eV_per_atom": -0.323, "structure_is_from": "the Materials Project"}], "energy_above_that_mixture_meV_per_atom": 91}, "structure": {"cell": {"a": 5.11, "b": 15.55, "c": 3.761}, "sites": [["Y", "2a", 0, 0, 0], ["Y", "4i", 0, 0.33, 0], ["Ag", "4j", 0, 0.1722, 0.5], ["Sn", "2c", 0.5, 0, 0.5]], "relaxed_in": "r²SCAN", "before_relaxation": {"source": "a calculated one from the Alexandria database", "space_group": "Cmmm", "cell": {"a": 5.192, "b": 15.76, "c": 3.694}, "sites": [["Y", "2a", 0, 0, 0], ["Y", "4i", 0, 0.3306, 0], ["Ag", "4j", 0, 0.1712, 0.5], ["Sn", "2c", 0.5, 0, 0.5]]}}, "notes_on_the_results": {"notes": ["No lower state came from starting with parallel or opposed spins."]}, "run_times": {"relaxation_and_ground_state": ["The learned potential PET-MAD, first guess at the structure, which DFT may not use (6 atoms): 10 s on 4 vCPUs (AMD EPYC).", "r²SCAN single point, 10 runs: from 8 s (6 atoms, 288 k-points, light settings) to 44 s (12 atoms, 120 k-points, spin-polarised, light settings) on 4 vCPUs, summing to 3.3 min.", "r²SCAN single point, 2 runs (12 atoms, spin-polarised, light settings): 9 s (120 k-points) and 13 s (144 k-points) on 16 vCPUs (AMD EPYC).", "r²SCAN relaxation (6 atoms, 240 k-points, 5 steps): 13 s on 4 vCPUs (AMD EPYC).", "r²SCAN single point with band energies (6 atoms, 288 k-points, bands at 236 k-points): 9 s on 16 vCPUs (AMD EPYC).", "r²SCAN single point with density of states (6 atoms, 140 k-points, 1,120-point k-mesh for the density of states): 15 s on 4 vCPUs (Intel Xeon).", "r²SCAN+SOC single point with density of states (6 atoms, 140 k-points, 1,120-point k-mesh for the density of states): 20 s on 16 vCPUs (AMD EPYC).", "Together these used 29 vCPU-minutes."]}}